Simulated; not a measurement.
{"property": "cleavage", "host": "CoSi2", "host_structure": "fluorite-type", "plane": "(2 1 1)", "series": ["The cleavage of fluorite-type CoSi2", "The cleavage of fluorite-type crystals on (2 1 1)"], "definition": "The work of separation is the energy to part the crystal at a cut, per unit area, and so is the sum of the two new faces' energies. The rigid one moves the two sides apart with no atom relaxed, and the traction is its slope with the opening. The cut is the one with the lowest relaxed work that was found in the plane's own cell, and the lowest work also counts any wider cell that was searched. Griffith's toughness is the stress intensity at which a sharp mode-I crack on this plane releases the lowest work, by anisotropic elasticity in plane strain. It is given as a range over the directions of the crack's front. It leaves out lattice trapping and plastic flow, so a ductile metal's real toughness is far higher. The z axis is the plane's normal, so a slab's upper face is (2 1 1).", "method": "r²SCAN in VASP 6.6.1 (a patched build), on 45 atoms that are 16.3 Å thick, in a cell of 3.76 × 9.20 Å, with about 12.5 Å of vacuum once they're apart. The learned potential PET-MAD ranked 4 cuts of the plane's own cell, and searched the lowest for other forms, in 152 relaxations from shakes and bursts of heat. No wider cell was searched. r²SCAN then relaxed the starts that are listed, and every value and structure here is DFT's. No atom was added or removed, and a reconstruction of a longer period would be missed. Proposed forms in which a layer peels off were left out, since in a metastable crystal they begin another phase. So were clean faces on which the search's heat or hard shakes had put an atom on another element's site, or sunk one metal below another, which takes diffusion. The slab's middle, with 9 of its atoms, was held as in the crystal. The rest was relaxed on 24 k-points, and the energy is on 64 k-points, with Methfessel–Paxton smearing of 0.2 eV and, where its faces differ, a dipole correction. A relaxation had that only if the slab has a gap and its two vacuum levels differ by over 1 eV. The closed cell has the same points in the plane, and its cut was opened by lengthening its third vector, with fewer points along that as it opens, which can move the curve's tail by up to 3% of the work. All values are from plane waves to 600 eV and the PAW datasets Co_sv_GW and Si. Stresses were corrected for the basis's Pulay stress. Moments, parallel on each face, were tried on any d elements among the atoms that lose bonds. A magnetic state is given if it's over 4 meV lower, so where moments are just setting in, a traction can be too high by a few per cent of the peak. PBEsol, RPBE and r²SCAN+rVV10 repeated the key energies, and the traction at r²SCAN's peak, as single points on its structures, strained to their own lattices, but for r²SCAN+rVV10, which is on r²SCAN's. The other functionals had the starting moments of r²SCAN's magnetic states, and tried no others. Bader's charges are from critic2. Neighbours are listed out to 2.81 Å, or to 1.22 times the nearest one's distance if that is more, and gaps are those on the k-mesh. There is no spin–orbit coupling, zero-point motion or temperature.", "known_errors": "The main method missed its check against published measurements, most of them taken from abstracts or at second hand: Griffith's toughness was off by 64% (1.3 MPa√m) at the median of 12 measured planes of metallic crystals, and too low in 9, as plastic flow adds to the real one, and the order was right in 60% of the pairs whose measurements differ by over 30%. The plane of lowest toughness was one that is seen to cleave most readily in 36 of 47 crystals. In a sample of planes, a finer k-mesh or a thicker slab moved the work by under 1%, but by 3% where a face reconstructs deeply. Single points in a second code, our DFT code, on the same structures gave most works within 2%, and all within about 4%. With dispersion a slab still attracts its images: twice the vacuum raised such functionals' works by up to 0.013 J/m², which is 3% of a layered crystal's. A harder search of the wider cells was then added wherever a wider form competes, except in metallic elements, but such a plane may have a still lower one. The traction is that of the cut of the lowest rigid work, and on the learned potential another cut's peak is over 10% lower in 4% of planes.", "rigid_work_of_separation_J_per_m2": {"r2SCAN": 4.44, "PBEsol": 4.54, "RPBE": 3.54, "r2SCAN+rVV10": 4.94}, "relaxed_work_of_separation_J_per_m2": {"r2SCAN": 4.17, "PBEsol": 4.18, "RPBE": 3.27, "r2SCAN+rVV10": 4.66}, "agreement_on_the_lowest_work": "The methods span 1.39 J/m², or 34% of their mean size.", "peak_traction_GPa": {"r2SCAN": 32.1, "PBEsol": 31.1, "RPBE": 26.7, "r2SCAN+rVV10": 33.1}, "agreement_on_the_traction": "The methods span 6.4 GPa, or 21% of their mean size.", "opening_at_the_peak_r2SCAN_ang": 0.51, "Griffith_toughness_r2SCAN_MPa_sqrt_m": [0.98, 1.01], "stiffness_along_the_normal_r2SCAN_GPa": 319, "cut": {"bonds_broken_in_the_cell": "8 Co–Si of 2.30 Å, 8 Si–Si of 2.66 Å", "outermost_atoms": "1 Co + 2 Si on both faces", "gap_between_its_atomic_planes_ang": 1.08, "bonds_broken_per_nm2": 46.3, "rigid_work_per_broken_bond_r2SCAN_eV": 0.6}, "perfect_crystal_r2SCAN": {"space_group": "Fm-3m (225)", "conventional_cell_to_which_the_indices_refer": {"a_ang": 5.313}, "atoms": [{"element": "Co", "neighbours_ang": "8 Si at 2.300", "bader_charge_e": -1.23}, {"element": "Si", "neighbours_ang": "4 Co at 2.300, 6 Si at 2.656", "bader_charge_e": 0.62}]}, "rigid_opening_r2SCAN": {"columns": ["opening_ang", "energy_J_per_m2", "traction_GPa"], "rows": ["0 | 0.0 | -0.05", "0.15 | 0.149 | 18.4", "0.3 | 0.505 | 28.0", "0.45 | 0.959 | 31.9", "0.51 | 1.151 | 32.1", "0.6 | 1.438 | 31.7", "0.8 | 2.042 | 28.5", "1.05 | 2.697 | 23.1", "1.4 | 3.368 | 15.6", "1.9 | 3.923 | 7.3", "2.6 | 4.234 | 2.73", "3.6 | 4.383 | 0.86", "apart | 4.441 | –"]}, "starts_on_the_coarser_mesh_r2SCAN": [{"start": "the rigid cut", "work_J_per_m2": 4.28}, {"start": "the rigid cut", "cut": {"bonds_broken_in_the_cell": "8 Co–Si of 2.30 Å, 8 Si–Si of 2.66 Å", "outermost_atoms": "1 Si on the upper face and 1 Co + 1 Si on the lower", "shape": "it shares one atomic plane's atoms between the sides"}, "work_J_per_m2": 4.26}, {"start": "the rigid cut", "cut": {"bonds_broken_in_the_cell": "10 Co–Si of 2.30 Å, 8 Si–Si of 2.66 Å", "outermost_atoms": "1 Si on the upper face and 1 Co + 1 Si on the lower", "shape": "it shares one atomic plane's atoms between the sides"}, "work_J_per_m2": 4.99}, {"start": "the potential's lowest", "work_J_per_m2": 4.17, "ended": "as the one given"}, {"start": "the potential's lowest", "cut": {"bonds_broken_in_the_cell": "10 Co–Si of 2.30 Å, 8 Si–Si of 2.66 Å", "outermost_atoms": "1 Si on the upper face and 1 Co + 1 Si on the lower", "shape": "it shares one atomic plane's atoms between the sides"}, "work_J_per_m2": 4.69}, {"start": "a shake of the best", "work_J_per_m2": 4.17}], "relaxed_slab_r2SCAN": {"work_function_eV": 4.79, "outermost_atoms_of_either_face": [{"element": "Si", "depth_ang": 0.0, "moved_outwards_ang": -0.22, "moved_sideways_ang": 1.9, "neighbours_ang": "1 Si at 2.306, 2 Co at 2.362, 1 Si at 2.682, 2 Co at 2.699", "bader_charge_e": 0.22}, {"element": "Si", "depth_ang": 0.01, "moved_outwards_ang": -0.23, "moved_sideways_ang": 0.49, "neighbours_ang": "2 Co at 2.276, 1 Co at 2.407, 2 Si at 2.476, 1 Si at 2.694", "bader_charge_e": 0.28}, {"element": "Co", "depth_ang": 0.09, "moved_outwards_ang": -0.3, "moved_sideways_ang": 0.59, "neighbours_ang": "1 Si at 2.164, 2 Si at 2.329, 2 Si at 2.362, 1 Si at 2.407", "bader_charge_e": -0.77}, {"element": "Si", "depth_ang": 0.78, "moved_outwards_ang": 0.08, "moved_sideways_ang": 0.36, "neighbours_ang": "1 Co at 2.227, 1 Si at 2.306, 2 Co at 2.387, 2 Si at 2.511", "bader_charge_e": 0.1}, {"element": "Co", "depth_ang": 0.85, "moved_outwards_ang": 0.02, "moved_sideways_ang": 0.28, "neighbours_ang": "1 Si at 2.227, 2 Si at 2.276, 2 Si at 2.292, 2 Si at 2.350", "bader_charge_e": -0.92}], "structure": {"cell_ang": [[3.757, 0.0, 0.0], [0.0, 9.202, 0.0], [0.0, 0.0, 27.7]], "atoms_ang": ["Co 1.878 -2.475 6.555", "Si -1.879 4.321 6.476", "Si -11.270 17.357 6.467", "Co 3.756 -5.854 7.317", "Si 0.000 1.122 7.251", "Si -7.514 14.844 7.402", "Co 5.635 -9.258 8.134", "Si 1.878 -2.260 8.708", "Si -5.635 11.582 8.344", "Co 7.513 -12.239 9.646", "Si 3.756 -5.324 9.543", "Si -3.757 8.508 9.456", "Co 9.391 -15.388 10.553", "Si 5.635 -8.457 10.480", "Si -1.879 5.307 10.640", "Co 11.270 -18.386 11.618", "Si 7.513 -11.472 11.764", "Si 0.000 2.308 11.681", "Co 13.148 -21.472 12.756", "Si 9.391 -14.570 12.756", "Si 1.878 -0.767 12.756", "Co 15.026 -24.539 13.841", "Si 11.270 -17.637 13.841", "Si 3.756 -3.835 13.841", "Co 16.905 -27.606 14.925", "Si 13.148 -20.705 14.925", "Si 5.635 -6.902 14.925", "Co 18.783 -30.691 16.064", "Si 15.026 -23.780 16.001", "Si 7.513 -10.000 15.918", "Co 20.661 -33.690 17.128", "Si 16.905 -26.779 17.042", "Si 9.391 -13.015 17.202", "Co 22.540 -36.839 18.036", "Si 18.783 -29.980 18.226", "Si 11.270 -16.148 18.139", "Co 24.418 -39.820 19.548", "Si 20.661 -33.054 19.338", "Si 13.148 -19.212 18.974", "Co 26.297 -43.224 20.365", "Si 22.540 -36.316 20.280", "Si 15.026 -22.594 20.431", "Co 28.175 -46.603 21.127", "Si 26.297 -38.830 21.215", "Si 16.905 -25.793 21.206"]}}, "run_times": ["r²SCAN relaxation of the crystal, in VASP (3 atoms): 308 s on 16 vCPUs (AMD EPYC).", "a search of cuts and their faces on the learned potential PET-MAD, 2 runs (45 atoms): 832 to 901 s each on 16 vCPUs (AMD EPYC, Intel Xeon).", "r²SCAN relaxation of a slab, in VASP, 7 runs (45 atoms): 665 to 7,880 s each on 32 vCPUs (AMD EPYC, Intel Xeon).", "r²SCAN trial of moments, in VASP (45 atoms): 3,441 s on 32 vCPUs (AMD EPYC).", "r²SCAN relaxation of a slab, from a shake, in VASP (45 atoms): 9,319 s on 32 vCPUs (Intel Xeon).", "r²SCAN single point of a slab, in VASP, 5 runs (45 atoms): 1,051 to 6,166 s each on 32 vCPUs (AMD EPYC).", "r²SCAN single point of the closed cell, in VASP (45 atoms): 4,423 s on 32 vCPUs (AMD EPYC).", "r²SCAN single point of a partly opened cut, in VASP, 11 runs (45 atoms): 1,944 to 5,355 s each on 32 vCPUs (AMD EPYC, Intel Xeon).", "PBEsol relaxation of the crystal, in VASP (3 atoms): 21 s on 16 vCPUs (AMD EPYC).", "PBEsol single point of the closed cell, in VASP (45 atoms): 1,614 s on 32 vCPUs (AMD EPYC).", "PBEsol single point of a slab, in VASP, 2 runs (45 atoms): 1,348 to 1,723 s each on 32 vCPUs (AMD EPYC).", "PBEsol single point of a partly opened cut, in VASP (45 atoms): 2,306 s on 32 vCPUs (Intel Xeon).", "RPBE relaxation of the crystal, in VASP (3 atoms): 29 s on 16 vCPUs (AMD EPYC).", "RPBE single point of the closed cell, in VASP (45 atoms): 2,336 s on 32 vCPUs (AMD EPYC).", "RPBE single point of a slab, in VASP, 2 runs (45 atoms): 1,729 to 2,122 s each on 32 vCPUs (AMD EPYC).", "RPBE single point of a partly opened cut, in VASP (45 atoms): 3,004 s on 32 vCPUs (AMD EPYC).", "r²SCAN+rVV10 single point of the closed cell, in VASP (45 atoms): 3,139 s on 32 vCPUs (Intel Xeon).", "r²SCAN+rVV10 single point of a slab, in VASP, 2 runs (45 atoms): 2,381 to 3,013 s each on 32 vCPUs (Intel Xeon).", "r²SCAN+rVV10 single point of a partly opened cut, in VASP (45 atoms): 2,583 s on 32 vCPUs (AMD EPYC).", "r²SCAN phonons and stiffness of the unstrained crystal, in VASP (24 atoms): 2,444 s on 32 vCPUs (AMD EPYC)."]}